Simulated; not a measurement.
{"series": "Core levels after a step on α-cristobalite SiO₂(101) with 4.9 single silanols per nm²: first M(NEtMe)₄ binds at O–H and loses NEtMe as HNEtMe; and in this step O₃ enters a C–H bond of the grafted group's NEtMe", "what_changes": "the central atom M", "about": "These values are gathered from the members' own records, and the series may have further members that aren't given here. A pair of members is compared in the methods that have both. The methods disagree on it if two put it in opposite orders, each by more than any stated margin, and it's otherwise too close to tell if one is within that margin. Signs are counted likewise. A percentage is null where the mean size is within the margin. Agreement between methods doesn't show that they're right.", "quantities": [{"quantity": "O 1s binding energy from the clean face's vacuum level, in eV", "methods_and_checks": ["Plane-wave PAW DFT in VASP 6.6.1, as the difference of total energies with and without a core hole, corrected on a surface for the hole's periodic images. Each functional takes the same structure, which r²SCAN+rVV10 in our DFT code relaxed, mostly from a learned potential's proposal. Each element's binding energies are tied to one measured line, so the functionals' agreement on their size shows little, and it's their changes between members that test them. The runs have a frozen core, and on our test molecules r²SCAN's 2p shifts of Al, Si, P and S were on average 6 to 7% larger than all-electron PySCF's, by up to 0.6 eV, and some metals' were off by as large a share or more. A small shift whose initial- and final-state parts nearly cancel can be off by a larger one. A member with unlike atoms of an element gives the sort that its note names. Unless the quantity names an element, that atom can be of another element from one member to the next, as the one that binds comes first. Outside metals each face has its own zero, its vacuum level, so a change of binding energy between faces includes that of their potentials, and spectra wouldn't show it as it stands. Members can differ in their site and coverage, and their own records have the known errors."], "members": [{"member": "Hf", "note": "1s of O in C9H24HfN3O3, bonded to O and C; its own record has a doubt; its sort is unchecked against measurements. Its energy was slow to settle, probably as electrons drifted into a level that the hole pulls down, so every functional's value may include some or all of that transfer.", "HSE06": 538.52, "PBEsol": 538.4}, {"member": "Zr", "note": "1s of O in C9H24N3O3Zr, bonded to O and C; its own record has a doubt; its sort is unchecked against measurements. Its energy was slow to settle, probably as electrons drifted into a level that the hole pulls down, so every functional's value may include some or all of that transfer.", "HSE06": 538.62, "PBEsol": 538.56}]}, {"quantity": "N 1s binding energy from the clean face's vacuum level, in eV", "methods_and_checks": ["Plane-wave PAW DFT in VASP 6.6.1, as the difference of total energies with and without a core hole, corrected on a surface for the hole's periodic images. Each functional takes the same structure, which r²SCAN+rVV10 in our DFT code relaxed, mostly from a learned potential's proposal. Each element's binding energies are tied to one measured line, so the functionals' agreement on their size shows little, and it's their changes between members that test them. The runs have a frozen core, and on our test molecules r²SCAN's 2p shifts of Al, Si, P and S were on average 6 to 7% larger than all-electron PySCF's, by up to 0.6 eV, and some metals' were off by as large a share or more. A small shift whose initial- and final-state parts nearly cancel can be off by a larger one. A member with unlike atoms of an element gives the sort that its note names. Unless the quantity names an element, that atom can be of another element from one member to the next, as the one that binds comes first. Outside metals each face has its own zero, its vacuum level, so a change of binding energy between faces includes that of their potentials, and spectra wouldn't show it as it stands. Members can differ in their site and coverage, and their own records have the known errors."], "members": [{"member": "Hf", "note": "1s of N in C9H24HfN3O3, bonded to 2 C and Hf; its sort is unchecked against measurements", "r²SCAN": 402.89, "HSE06": 402.93, "PBEsol": 403.07}, {"member": "Zr", "note": "1s of N in C9H24N3O3Zr, bonded to 2 C and Zr; its sort is unchecked against measurements", "r²SCAN": 402.81, "HSE06": 402.84, "PBEsol": 403.0}], "agreement": {"margin": 0.1, "all methods": {"on_each_member's_sign": {"agree": 2, "disagree": 0}, "on_each_pair's_order": {"agree": 0, "disagree": 0, "too_close_to_tell": 1}}, "HSE06 against r²SCAN": {"on_each_member's_sign": {"agree": 2, "disagree": 0}, "on_each_pair's_order": {"agree": 0, "disagree": 0, "too_close_to_tell": 1}, "mean_difference": 0.035, "mean_absolute_difference_as_percent_of_the_mean_size": 0.0, "mean_absolute_difference_in_changes_between_members_as_percent_of_their_mean_size": null}, "PBEsol against r²SCAN": {"on_each_member's_sign": {"agree": 2, "disagree": 0}, "on_each_pair's_order": {"agree": 0, "disagree": 0, "too_close_to_tell": 1}, "mean_difference": 0.185, "mean_absolute_difference_as_percent_of_the_mean_size": 0.0, "mean_absolute_difference_in_changes_between_members_as_percent_of_their_mean_size": null}}}, {"quantity": "C 1s binding energy from the clean face's vacuum level, in eV", "methods_and_checks": ["Plane-wave PAW DFT in VASP 6.6.1, as the difference of total energies with and without a core hole, corrected on a surface for the hole's periodic images. Each functional takes the same structure, which r²SCAN+rVV10 in our DFT code relaxed, mostly from a learned potential's proposal. Each element's binding energies are tied to one measured line, so the functionals' agreement on their size shows little, and it's their changes between members that test them. The runs have a frozen core, and on our test molecules r²SCAN's 2p shifts of Al, Si, P and S were on average 6 to 7% larger than all-electron PySCF's, by up to 0.6 eV, and some metals' were off by as large a share or more. A small shift whose initial- and final-state parts nearly cancel can be off by a larger one. A member with unlike atoms of an element gives the sort that its note names. Unless the quantity names an element, that atom can be of another element from one member to the next, as the one that binds comes first. Outside metals each face has its own zero, its vacuum level, so a change of binding energy between faces includes that of their potentials, and spectra wouldn't show it as it stands. Members can differ in their site and coverage, and their own records have the known errors."], "members": [{"member": "Hf", "note": "1s of C in C9H24HfN3O3, bonded to 3 H and N; its sort is unchecked against measurements", "r²SCAN": 290.8, "HSE06": 290.81, "PBEsol": 290.76}, {"member": "Zr", "note": "1s of C in C9H24N3O3Zr, bonded to 3 H and N; its sort is unchecked against measurements", "r²SCAN": 290.7, "HSE06": 290.71, "PBEsol": 290.66}], "agreement": {"margin": 0.1, "all methods": {"on_each_member's_sign": {"agree": 2, "disagree": 0}, "on_each_pair's_order": {"agree": 0, "disagree": 0, "too_close_to_tell": 1}}, "HSE06 against r²SCAN": {"on_each_member's_sign": {"agree": 2, "disagree": 0}, "on_each_pair's_order": {"agree": 0, "disagree": 0, "too_close_to_tell": 1}, "mean_difference": 0.01, "mean_absolute_difference_as_percent_of_the_mean_size": 0.0, "mean_absolute_difference_in_changes_between_members_as_percent_of_their_mean_size": 0.0}, "PBEsol against r²SCAN": {"on_each_member's_sign": {"agree": 2, "disagree": 0}, "on_each_pair's_order": {"agree": 0, "disagree": 0, "too_close_to_tell": 1}, "mean_difference": -0.04, "mean_absolute_difference_as_percent_of_the_mean_size": 0.0, "mean_absolute_difference_in_changes_between_members_as_percent_of_their_mean_size": 0.0}}}, {"quantity": "shift from the substrate's own line, of a surface atom that the species has changed, in eV", "methods_and_checks": ["Plane-wave PAW DFT in VASP 6.6.1, as the difference of total energies with and without a core hole, corrected on a surface for the hole's periodic images. Each functional takes the same structure, which r²SCAN+rVV10 in our DFT code relaxed, mostly from a learned potential's proposal. Each element's binding energies are tied to one measured line, so the functionals' agreement on their size shows little, and it's their changes between members that test them. The runs have a frozen core, and on our test molecules r²SCAN's 2p shifts of Al, Si, P and S were on average 6 to 7% larger than all-electron PySCF's, by up to 0.6 eV, and some metals' were off by as large a share or more. A small shift whose initial- and final-state parts nearly cancel can be off by a larger one. A member with unlike atoms of an element gives the sort that its note names. Unless the quantity names an element, that atom can be of another element from one member to the next, as the one that binds comes first. Outside metals each face has its own zero, its vacuum level, so a change of binding energy between faces includes that of their potentials, and spectra wouldn't show it as it stands. Members can differ in their site and coverage, and their own records have the known errors."], "members": [{"member": "Hf", "note": "1s of surface O bonded to Si, and to Hf of the species; its sort is unchecked against measurements", "r²SCAN": -1.61, "HSE06": -1.61, "PBEsol": -1.55}, {"member": "Zr", "note": "1s of surface O bonded to Si, and to Zr of the species; its sort is unchecked against measurements", "r²SCAN": -1.86, "HSE06": -1.85, "PBEsol": -1.79}], "agreement": {"margin": 0.1, "all methods": {"on_each_member's_sign": {"agree": 2, "disagree": 0}, "on_each_pair's_order": {"agree": 1, "disagree": 0}}, "HSE06 against r²SCAN": {"on_each_member's_sign": {"agree": 2, "disagree": 0}, "on_each_pair's_order": {"agree": 1, "disagree": 0}, "mean_difference": 0.005, "mean_absolute_difference_as_percent_of_the_mean_size": 0.3, "mean_absolute_difference_in_changes_between_members_as_percent_of_their_mean_size": 4.0}, "PBEsol against r²SCAN": {"on_each_member's_sign": {"agree": 2, "disagree": 0}, "on_each_pair's_order": {"agree": 1, "disagree": 0}, "mean_difference": 0.065, "mean_absolute_difference_as_percent_of_the_mean_size": 3.7, "mean_absolute_difference_in_changes_between_members_as_percent_of_their_mean_size": 4.0}}}]}